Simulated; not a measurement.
{"formula": "LaIn3", "space_group": "Pm-3m", "property": "sound speeds, the Debye temperature, and rough estimates of the thermal conductivity", "method": {"name": "Christoffel's equation for sound, starting from the crystal as relaxed in rev-vdW-DF2", "program": "VASP 6.6.1", "run_in": "rev-vdW-DF2", "by_quantity": ["Debye temperature, longitudinal speed of sound, transverse speed of sound: rev-vdW-DF2, from the elastic constants"], "in_general": "The elastic constants, from strained cells in the ground state's own method, give the speeds and the Debye temperature. Cahill's model gives the conductivity of a glass, and Slack's formula a rough one for the crystal, with no scattering calculated and the anharmonicity guessed from Poisson's ratio. In our test on 51 measured crystals, with r²SCAN's elastic constants, Slack's was typically off by a factor of 2.6, either way. The ground state's own program gives the stresses. Our own scripts fit the elastic constants to them, and apply the published formulas."}, "structure": {"cell": {"a": 4.756}, "sites": [["La", "1a", 0, 0, 0], ["In", "3c", 0, 0.5, 0.5]], "relaxed_in": "rev-vdW-DF2", "starting_structure": "a calculated one from the Materials Project"}, "values": {"longitudinal_sound_speed_of_a_polycrystal_in_km/s": 3.5, "shear_sound_speed_of_a_polycrystal_in_km/s": 1.95, "Debye_mean_of_the_sound_speeds_in_km/s": 2.17, "highest_sound_speed_in_any_direction_in_km/s": 3.57, "lowest_sound_speed_in_any_direction_in_km/s": 1.82, "acoustic_impedance_of_a_polycrystal_in_MRayl": 26.1, "Debye_temperature_from_the_elastic_constants_in_K": 216, "least_lattice_thermal_conductivity_at_300_K_by_Cahill's_model_in_W/(m_K)": 0.44, "lattice_thermal_conductivity_at_300_K_by_Slack's_formula_in_W/(m_K)": null}, "notes_on_the_results": {"notes": ["Sound, from the elastic constants by VASP's rev-vdW-DF2: in a polycrystal 3.50 km/s lengthwise and 1.95 in shear, from a bulk modulus of 53.6 GPa, a shear modulus of 28.4 GPa and a density of 7.46 g/cm³. Its acoustic impedance is 26.1 MRayl.", "The three waves' speeds in km/s are 3.40, 2.05 and 2.05 along a. Over all directions they range from 1.82 to 3.57.", "Debye temperature: 216 K, from a mean speed of 2.17 km/s, which is over the single crystal's directions and weights the slowest waves most.", "Cahill's model gives 0.44 W/(m K) at 300 K for the conductivity that its lattice would have as a glass, which is roughly the least that it could have.", "In rev-vdW-DF2 it is a metal, whose electrons carry and scatter heat, so Slack's estimate is left out."]}, "run_times": {"this_calculation": ["The learned potential PET-OMat, finite-difference Hessian to precondition DFT's relaxation, 2 runs (4 atoms): 1 s each on 4 vCPUs (Intel Xeon).", "VASP, rev-vdW-DF2 relaxation in a fixed cell for the elastic constants, 2 runs (4 atoms, 16×16×16 k-mesh, 1 step): 3.9 to 5.8 min each on 16 vCPUs (AMD EPYC).", "Together these used 2.6 vCPU-hours."]}}